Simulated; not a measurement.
{"formula": "Ag2TeS", "space_group": "C2", "property": "Bader charges", "method": {"name": "r²SCAN, with Bader's analysis of the density", "program": "our DFT code", "known_error": "In our tests on over 100 crystals, our DFT code's and VASP's mean charges of an element differed by 0.01 e in the median, and by about 0.3 e at most, in perchlorates, where our DFT code's match a calculation with all the electrons."}, "notes": ["A Bader charge is not an oxidation state: in a salt it's usually smaller, and in an alloy it also counts how the atoms share the space.", "Our own script averages the atoms' charges, and gives any maximum of the density on a bond between two like atoms of a non-metal or metalloid to those atoms.", "Electrons between the atoms, as in an electride, count as an atom's unless the density has a maximum there.", "The values leave out spin–orbit coupling."], "structure": {"cell": {"a": 6.482, "b": 4.498, "c": 6.68, "beta": 106.65}, "sites": [["Ag", "4c", 0.2472, 0, 0.2754], ["Te", "2a", 0, 0.3921, 0], ["S", "2b", 0, 0.1455, 0.5]], "relaxed_in": "r²SCAN", "starting_structure": "a calculated one from the Alexandria database"}, "values": {"mean_charges_e": {"Ag": 0.34, "Te": -0.05, "S": -0.64}, "mean_basin_volumes_Å3": {"Ag": 20.1, "Te": 30.2, "S": 23.0}}, "ground_state": {"method": "r²SCAN", "program": "our DFT code", "energy_above_hull_meV_per_atom": 58, "magnetic_order": "none"}, "run_times": {"this_property": ["Our DFT code, r²SCAN single point with Bader charges (4 atoms, 2,312 k-points): 22 s on 16 vCPUs (Intel Xeon)."]}}